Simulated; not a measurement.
{"formula": "BaAl4Te7", "space_group": "Pmn2_1", "property": "effective masses", "method": {"name": "r²SCAN+rVV10 without spin–orbit coupling or phonons, as the bare bands' conductivity masses, averaged over each edge's carriers at 300 K", "program": "The DFT code and BoltzTraP2 26.3.1", "known_error": "In our tests against HSE06 with spin–orbit coupling, r²SCAN's mean masses were 8% off for the electrons of 12 semiconductors and 13% off for the holes of nine, which were mostly too light."}, "notes": ["A carrier's mass is the harmonic mean over directions.", "The distance to the next band is the least at one k-point, among the states within 0.1 eV of the edge.", "Spin–orbit coupling on its heavy atoms can change the masses markedly.", "Coordinates of k are in the reciprocal axes of the conventional cell.", "The remaining notes are on the crystal's structure and ground state.", "The gap in r²SCAN+rVV10 is typically 20 to 30% too narrow, by our tests.", "With spin–orbit coupling a gap in r²SCAN+rVV10 is usually too narrow, so it needn't be nearer the real one than the gap without."], "caution": "Some of these results are doubtful; see the notes after them.", "structure": {"cell": {"a": 16.753, "b": 7.065, "c": 6.76}, "sites": [["Ba", "2a", 0, 0.1359, 0], ["Al", "4b", 0.121, 0.6649, 0.329], ["Al", "4b", 0.2488, 0.1792, 0.3446], ["Te", "2a", 0, 0.8594, 0.4619], ["Te", "4b", 0.1124, 0.3164, 0.4495], ["Te", "4b", 0.1131, 0.6888, 0.9452], ["Te", "4b", 0.2417, 0.1822, 0.9497]], "relaxed_in": "r²SCAN+rVV10", "starting_structure": "a calculated one from the Alexandria database"}, "values": {"electron_mass_mₑ": 0.41, "electron_masses_by_direction_mₑ": {"along a": 0.17, "along c": 0.92, "along b": 2.0}, "electron_density_of_states_mass_mₑ": 0.69, "effective_density_of_conduction_states_at_300_K_per_cm3": 1.4e+19, "conduction_bottom_at": "Γ", "distance_to_the_next_conduction_band_eV": 0.5, "hole_mass_mₑ": 1.4, "hole_masses_by_direction_mₑ": {"along b": 0.56, "along a": 4.3, "along c": 6.4}, "hole_density_of_states_mass_mₑ": 3.3, "effective_density_of_valence_states_at_300_K_per_cm3": 1.5e+20, "valence_top_at": "near k = (0.33, 0, 0)", "distance_to_the_next_valence_band_eV": 0.0}, "ground_state": {"method": "r²SCAN+rVV10", "program": "dft", "energy_above_hull_meV_per_atom": 33, "magnetic_order": "none"}, "notes_on_the_results": {"notes": ["With spin–orbit coupling the valence top is at Γ, so the holes' masses may differ from these.", "The remaining notes are on the crystal's structure and ground state.", "The ground state's band edges weren't searched for again with spin–orbit coupling, so its gap with that may be too wide."]}, "run_times": {"this_property": ["r²SCAN+rVV10 single point with band energies, 6 runs (24 atoms, 18 k-points): from 14 s (bands at 24 k-points) to 8.0 min (bands at 320 k-points) on 16 vCPUs, summing to 18 min.", "r²SCAN+rVV10 single point with band energies (24 atoms, 18 k-points, bands at 1 k-point): 38 s on 4 vCPUs (Intel Xeon).", "BoltzTraP2, band interpolation and Boltzmann transport (24 atoms, 7 bands, 617 irreducible k-points): 6 s on 4 vCPUs (AMD EPYC).", "Together these used 4.9 vCPU-hours."]}}